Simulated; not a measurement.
{"formula": "C10H6ClNO", "space_group": "P2_1/c", "property": "refractive index and optical absorption", "method": {"name": "r²SCAN+rVV10 by independent particles, moved to HSE06's gap, without excitons, local fields, phonons or spin–orbit coupling", "program": "dft", "known_error": "In our tests on three crystals of molecules or rare-gas atoms the refractive index was 6 to 9% too high, partly because their relaxed cells are denser than the measured ones."}, "notes": ["Local fields, which are strong in a molecule or a molecular ion, would lower the index most along its bonds, and can halve the birefringence, though they hardly changed a carbonate's.", "The onsets rest on HSE06's gap, which is too narrow in such crystals, and leave out excitons, which lower a real edge and so take back much of that error, or reverse it. In our two tests, that gap lay 0.3 and 0.4 eV above the measured edge of absorption.", "Coordinates of k are in the reciprocal axes of the conventional cell.", "The remaining notes are on the crystal's structure and ground state.", "In a crystal of molecules, the gap in r²SCAN+rVV10 was typically 35 to 45% narrower than by G₀W₀ in our tests."], "values": {"refractive_index_at_long_wavelengths": 1.97, "electronic_permittivity": 3.86, "refractive_index_at_589_nm": 2.08, "refractive_index_at_589_nm_by_polarisation": {"along b": 1.72, "perpendicular to the bc plane": 1.95, "along c": 2.48}, "birefringence_at_long_wavelengths": 0.61, "birefringence_at_589_nm": 0.759, "abbe_number": 10, "onset_of_direct_absorption_at_1_per_μm_eV": 3.33, "onset_above_band_gap_eV": 0.03, "onset_of_direct_absorption_at_10_per_μm_eV": 3.35, "direct_absorption_at_589_nm_per_μm": 0, "efficiency_of_an_ideal_solar_cell_0.5_μm_thick_by_direct_absorption_percent": 2.1}, "structure": {"cell": {"a": 11.698, "b": 3.741, "c": 19.369, "beta": 115.18}, "sites": [["C", "4e", 0.1168, 0.1441, 0.3549], ["C", "4e", 0.1475, 0.1251, 0.4893], ["C", "4e", 0.1646, 0.0776, 0.3026], ["C", "4e", 0.184, 0.1356, 0.6245], ["C", "4e", 0.1869, 0.0454, 0.432], ["C", "4e", 0.2206, 0.4743, 0.064], ["C", "4e", 0.2828, 0.5916, 0.8254], ["C", "4e", 0.3055, 0.632, 0.9542], ["C", "4e", 0.3331, 0.6662, 0.0778], ["C", "4e", 0.3523, 0.6983, 0.8996], ["H", "4e", 0.0272, 0.2792, 0.3391], ["H", "4e", 0.0607, 0.2267, 0.9755], ["H", "4e", 0.1123, 0.1585, 0.2436], ["H", "4e", 0.2405, 0.0252, 0.6819], ["H", "4e", 0.3198, 0.6393, 0.7835], ["H", "4e", 0.4419, 0.6637, 0.4176], ["O", "4e", 0.0976, 0.1572, 0.1138], ["N", "4e", 0.3749, 0.7405, 0.0276], ["Cl", "4e", 0.4265, 0.8216, 0.1705]], "relaxed_in": "r²SCAN+rVV10", "starting_structure": "a measured one from the Crystallography Open Database"}, "ground_state": {"method": "r²SCAN+rVV10", "program": "dft", "energy_above_hull_meV_per_atom": 314, "magnetic_order": "none"}, "notes_on_the_results": {"notes": ["Every transition is moved up by 0.73 eV, which makes the least direct gap 3.33 eV, as in HSE06. The band gap in HSE06 is 3.30 eV, and without phonons nothing is absorbed between the two.", "The transition across r²SCAN+rVV10's least direct gap, at a point near k = (0.49, 0.4, −0.04), is weak: its Kane energy 2|p|²/m is 0.30 eV, as a mean over polarisations. Several states lie at each end, and the Kane energy is summed over those at one end. The first transition at that point whose mean Kane energy is 1 eV or more lies 0.92 eV higher. But absorption is strong just above that gap, so the transition across the least direct gap doesn't describe the edge.", "Some polarisation reaches 1 per μm at 3.33 eV, and at 3.50 eV all of them do, a spread of 0.17 eV. The first polarisation lies at 44° from c and the last along a, 72° apart.", "Up to 10 eV, the mean ε₂, smoothed by 0.1 eV, has peaks of 6.2 at 4.6 eV, 3.1 at 6.0 eV, 2.0 at 8.1 eV and 1.3 at 9.1 eV.", "The remaining notes are on the crystal's structure and ground state.", "Its volume ends 7% smaller than in the measured structure from which it began. The calculation leaves out thermal and zero-point expansion."]}, "run_times": {"this_property": ["HSE06 single point with band energies (76 atoms, 18 k-points, bands at 8 k-points): 82 s on 32 vCPUs (Intel Xeon).", "r²SCAN+rVV10 single point with independent-particle optics (76 atoms, 24 k-points, 12-point k-mesh for the optics, 313 bands, k·p interpolation between the k-points): 29 s on 16 vCPUs (AMD EPYC).", "r²SCAN+rVV10 single point with independent-particle optics (76 atoms, 24 k-points, 1 k-point for the optics, 107 empty bands): 33 s on 16 vCPUs (AMD EPYC).", "Together these used 60 vCPU-minutes."]}}